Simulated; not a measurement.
{"title": "Diffusion of V through ZrC, by Zr vacancies", "series": ["Guests in ZrC, on the Zr site", "V in conducting carbides, on a metal's site"], "method": "Plane-wave PAW DFT in our DFT code, in a neutral periodic cell of the ideal crystal, of fixed size, at 0 K, with no zero-point energy or spin–orbit coupling. The learned potentials PET-MAD-S 1.6 and PET-OMat-S 1.0 proposed starting structures, and give none of the values. r²SCAN relaxed them with quicker settings: a 2×2×2 k-mesh, a smearing of 0.2 eV, coarser grids, larger cores for a host's late metals, and plane waves that fade out around 390 eV. r²SCAN's energies are single points at those structures, on a 5×5×5 mesh (interpolated from a coarser one) with that cutoff at 390 eV and a search for lower electronic and magnetic states, and are extrapolated from a smearing of 0.1 eV to none. PBEsol, RPBE and optB86b-vdW gave single points on the coarse mesh, with spin only where r²SCAN has moments and with those structures stretched to each one's own lattice, and take r²SCAN's correction for the mesh.", "search": "As the barrier was high, each potential led a search of its own. In the one that is kept, the potential found 143 forms and tried 502 paths between them. Over both, r²SCAN made 89 relaxations, screened the saddles that could matter by single points, and made 60 climbing-image elastic bands, from bent starts. No saddle's vibrations were calculated. The search allows one vacancy, within 6.0 Å of the guest, and at most one host atom on a wrong site, so it leaves out clusters of vacancies. This is diffusion through the perfect lattice, while in a real film grain boundaries are often much faster.", "definitions": "The migration barrier is the highest saddle of the lowest path found on which the guest can travel without end, over the defect's lowest form. The pair has to travel as a whole, so the vacancy must also get round the guest, or leave it and come back. A binding energy is positive where the two attract. The activation energies are the highest saddle over the lone guest on its site, with and without the cost of making the vacancy, and hold at low temperature while few guests are paired. But where a vacancy costs less than the binding energy, most guests on these sites are paired in equilibrium, so the one with equilibrium vacancies counts from the pair, and equals the migration barrier. Clusters aren't allowed for. A guest that prefers another sort of site has to pay that difference too. A removed host atom goes to a reservoir at either of two limits. Each is where the host meets that pure element (hexagonal close-packed Zr; diamond) or, if that comes first, where the other element's vacancies cost nothing. Each method has its own limits, which are named as in r²SCAN. These are outer bounds, which ignore antisites, the host's other compounds and any that the guest would form. A relaxation volume is by how much the defect would swell a free crystal, and directions are on the conventional cell's three axes.", "known_errors": "Against measurements, the main method's activation energies with equilibrium vacancies, taken at a pure element's chemical potential or midway between the two and not at these records' narrower limits, were 51% off on average (2.25 eV, and at worst 101% too high, for Mo in MoSi₂) for 10 cases in TiC, ZrC, NbC, NiAl, MoSi₂, TiSi₂, CoSi₂ and TiN, and 9 were too high. That misses our mark for the values. The other functionals erred alike. The cell's size and the search's limits explain a part. The rest, which wasn't tested, is probably that real samples are off stoichiometry, and diffuse by clusters of defects or along boundaries. So diffusion in a real film may be many decades faster. The barrier wasn't checked apart from the other terms. In tests, a final mesh 1.6 times as dense moved 9 barriers by 0.01 eV on average (0.4% of their size, and 0.03 eV at most), and 21 vacancies' formation energies by 0.03 eV on average (1.4% of their size, and 0.13 eV at most). Cells of twice the size moved 14 barriers by 0.09 eV on average (3.0% of their size, and 0.39 eV at most), and 12 vacancies' formation energies by 0.07 eV on average (2.3% of their size, and 0.29 eV at most). VASP in our DFT code's place moved 7 barriers by 0.01 eV on average (0.3% of their size, and 0.02 eV at most), and 4 vacancies' formation energies by 0.01 eV on average (0.3% of their size, and 0.02 eV at most). The search can miss a lower path or form. Of 53 routes that a test searched again, twice as hard and with other potentials, 4 ended with a saddle or a resting form over 0.1 eV lower, and 2 with one that much higher, by up to 23% of the barrier. Binding energies are less sure in proportion. The denser mesh moved 7 of them by 0.03 eV on average (9% of their size, and 0.06 eV at most), and the larger cells moved 10 by 0.04 eV (10%, and 0.14 eV at most).", "doubts": ["Some of these results are doubtful; see the notes after them."], "host": {"name": "ZrC", "structure": "rock salt", "space_group": "Fm-3m (225)", "r²SCAN lattice constants, Å": [4.712, 4.712, 4.712], "r²SCAN bulk modulus, GPa": 230, "supercell": "128 sites, at least 13.33 Å from their images", "formation energy, eV per atom": {"r²SCAN": -1.06, "PBEsol": -0.93, "RPBE": -0.92, "optB86b-vdW": -0.99}, "r²SCAN mean Bader charges, e": {"Zr": 2.0, "C": -2.0}, "r²SCAN chemical potentials, in eV from the pure elements'": {"Zr-rich (where C vacancies cost nothing)": {"Zr": -0.98, "C": -1.14}, "C-rich": {"Zr": -2.13, "C": 0.0}}}, "values": {"migration barrier, eV": {"r²SCAN": 5.3, "PBEsol": 5.8, "RPBE": 5.31, "optB86b-vdW": 5.38}, "vacancy's formation energy, eV": {"against pure Zr": {"r²SCAN": 8.07, "PBEsol": 7.75, "RPBE": 7.06, "optB86b-vdW": 8.17}, "Zr-rich (where C vacancies cost nothing)": {"r²SCAN": 7.08, "PBEsol": 6.85, "RPBE": 6.09, "optB86b-vdW": 7.38}, "C-rich": {"r²SCAN": 5.94, "PBEsol": 5.88, "RPBE": 5.21, "optB86b-vdW": 6.19}}, "activation energy with equilibrium vacancies, eV": {"Zr-rich (where C vacancies cost nothing)": {"r²SCAN": 11.35, "PBEsol": 11.71, "RPBE": 10.45, "optB86b-vdW": 11.82}, "C-rich": {"r²SCAN": 10.2, "PBEsol": 10.75, "RPBE": 9.58, "optB86b-vdW": 10.63}}, "the lone vacancy": "It rebuilds itself, which gains 1.78 eV in r²SCAN with the quicker settings. Empty or shared sites: Zr, C, C. An atom of C lies off the sites, 1.35 Å from an atom of C. An atom of C lies off the sites, 1.35 Å from an atom of C.", "binding energy of the lowest pair, eV": {"r²SCAN": 1.04, "PBEsol": 0.94, "RPBE": 0.95, "optB86b-vdW": 0.95}, "activation energy at a fixed concentration of vacancies, eV": {"r²SCAN": 4.26, "PBEsol": 4.86, "RPBE": 4.36, "optB86b-vdW": 4.44}, "the path's highest hop that moves the guest": {"in which": "the guest moves 2.62 Å", "its top over the lowest pair, eV": {"r²SCAN": 5.3, "PBEsol": 5.8, "RPBE": 5.31, "optB86b-vdW": 5.38}}, "directions": "That barrier is for travel in all three dimensions.", "agreement": "r²SCAN, PBEsol, RPBE and optB86b-vdW put the migration barrier from 5.30 to 5.80 eV, a spread of 9% of r²SCAN's value."}, "rates": {"about": "Each is log₁₀ of a rate in s⁻¹, as ν exp(−E/kT) with that functional's energy. ν is 6.8 THz, the frequency in a sine-shaped well of the limiting hop's r²SCAN height, length and mass. That leaves out the entropy and the number of equivalent hops, which can add two or more decades, and an error of 0.1 eV is 0.75 decades at 400 °C.", "one pair's passages over the highest saddle": {"100 °C": {"r²SCAN": -58.8, "PBEsol": -65.5, "RPBE": -58.9, "optB86b-vdW": -59.9}, "400 °C": {"r²SCAN": -26.9, "PBEsol": -30.6, "RPBE": -26.9, "optB86b-vdW": -27.5}, "800 °C": {"r²SCAN": -12.1, "PBEsol": -14.4, "RPBE": -12.1, "optB86b-vdW": -12.5}}}, "the lowest form, in r²SCAN": {"form": "The guest is on a site of Zr, 0.38 Å from its centre. Empty or shared sites: Zr (3.7 Å from the guest), C (4.3 Å from the guest), C (4.5 Å from the guest). An atom of C (2.2 Å from the guest) lies off the sites, 1.35 Å from an atom of C. An atom of C (4.9 Å from the guest) lies off the sites, 1.35 Å from an atom of C.", "guest's nearest atoms' distances, Å": {"C": [2.02, 2.02, 2.13, 2.18, 2.42, 2.42, 2.53]}, "guest's Bader charge, e": 1.57, "guest's Bader volume, Å³": 8.7, "guest's moment, μB": 0.0, "relaxation volume, Å³": -4.3, "atoms around the guest (x y z from it, Å)": "C 2.00 -0.12 -0.22; C -0.22 -0.12 2.00; C -0.21 2.11 -0.21; C -1.53 -0.17 -1.53; C -0.48 -0.14 -2.37; C -2.37 -0.14 -0.48; C -0.23 -2.51 -0.23; Zr 2.10 -0.14 2.10; Zr 2.14 2.24 -0.22; Zr -0.22 2.24 2.14; Zr 2.10 -2.51 -0.23; Zr -0.23 -2.51 2.10; Zr 2.14 -0.14 -2.58; Zr -2.58 -0.14 2.14; Zr -0.15 2.23 -2.57; Zr -2.57 2.23 -0.15"}, "the highest saddle, in r²SCAN": {"on a hop in which": "the guest moves 2.62 Å", "guest's nearest atoms' distances, Å": {"C": [1.87, 1.87, 2.2, 2.42]}, "guest's Bader charge, e": 1.47, "guest's Bader volume, Å³": 10.5, "guest's moment, μB": 0.69, "relaxation volume, Å³": 5.7, "atoms around the guest (x y z from it, Å)": "C -0.37 1.29 -1.30; C -0.38 -1.33 1.26; C 1.47 1.11 1.20; C 0.43 1.14 2.09; C 1.98 -1.04 -1.05; Zr 2.11 1.24 -1.26; Zr 2.15 -1.28 1.23; C -2.71 1.13 1.12; Zr -2.65 -1.15 1.28; Zr -2.63 1.32 -1.16; C -0.20 1.19 3.28"}, "path": {"about": "Energies here are r²SCAN's with the quicker settings, over form A, which is the lowest with the final ones. These hops can be repeated without end, and each round advances the guest by 1.67 Å along [0 1 -1] on average.", "forms": {"A": {"energy, eV": 0.0, "form": "The guest is on a site of Zr, 0.38 Å from its centre. Empty or shared sites: Zr (3.7 Å from the guest), C (4.3 Å from the guest), C (4.5 Å from the guest). An atom of C (2.2 Å from the guest) lies off the sites, 1.35 Å from an atom of C. An atom of C (4.9 Å from the guest) lies off the sites, 1.35 Å from an atom of C."}, "B": {"energy, eV": 0.65, "form": "The guest is on a site of Zr, 0.26 Å from its centre. Empty or shared sites: Zr (3.6 Å from the guest), C (4.3 Å from the guest), C (4.3 Å from the guest). An atom of C (2.7 Å from the guest) lies off the sites, 1.49 Å from an atom of C. An atom of C (4.3 Å from the guest) lies off the sites, 1.5 Å from an atom of C."}, "C": {"energy, eV": 0.24, "form": "The guest is on a site of Zr, 0.4 Å from its centre. Empty or shared sites: Zr (3.7 Å from the guest), C (4.3 Å from the guest). An atom of C (2.2 Å from the guest) lies off the sites, 1.34 Å from an atom of C."}, "D": {"energy, eV": 0.61, "form": "The guest is on a site of Zr, 0.34 Å from its centre. Empty or shared sites: C (2.7 Å from the guest), Zr (3.7 Å from the guest). An atom of C (3.1 Å from the guest) lies off the sites, 1.34 Å from an atom of C."}, "E": {"energy, eV": 4.33, "form": "The guest is on a site of Zr, 0.32 Å from its centre. Empty or shared sites: C (2.6 Å from the guest), Zr (3.6 Å from the guest), C (5.5 Å from the guest), C (7.3 Å from the guest). An atom of C (3.0 Å from the guest) lies off the sites, 1.34 Å from an atom of C. An atom of C (6.5 Å from the guest) lies off the sites, 1.28 Å from an atom of C. An atom of C (7.8 Å from the guest) lies off the sites, 1.28 Å from an atom of C."}, "F": {"energy, eV": 4.58, "form": "The guest is on a site of Zr, 0.31 Å from its centre. Empty or shared sites: C (2.6 Å from the guest), Zr (3.6 Å from the guest), C (5.5 Å from the guest). An atom of C (3.0 Å from the guest) lies off the sites, 1.34 Å from an atom of C. An atom of C (6.1 Å from the guest) lies off the sites, 1.51 Å from an atom of C."}, "G": {"energy, eV": 3.35, "form": "The guest is on a site of Zr, 0.32 Å from its centre. Empty or shared sites: C (2.6 Å from the guest), Zr (5.0 Å from the guest), C (5.5 Å from the guest). An atom of C (2.2 Å from the guest) lies off the sites, 1.47 Å from an atom of C. An atom of C (5.9 Å from the guest) lies off the sites, 1.34 Å from an atom of C."}, "H": {"energy, eV": 1.8, "form": "The guest is on a site of Zr, 0.5 Å from its centre. Empty or shared sites: C (2.7 Å from the guest), Zr (5.1 Å from the guest), C (5.5 Å from the guest). An atom of C (2.0 Å from the guest) lies off the sites, 1.53 Å from an atom of C. An atom of C (6.1 Å from the guest) lies off the sites, 1.34 Å from an atom of C."}, "I": {"energy, eV": 2.05, "form": "The guest is on a site of Zr, 0.47 Å from its centre. Empty or shared sites: C (2.7 Å from the guest), Zr (5.1 Å from the guest), C (5.7 Å from the guest). An atom of C (1.9 Å from the guest) lies off the sites, 1.42 Å from an atom of C. An atom of C (6.1 Å from the guest) lies off the sites, 1.34 Å from an atom of C."}, "J": {"energy, eV": 1.78, "form": "The guest is on a site of Zr, 0.5 Å from its centre. Empty or shared sites: C (2.7 Å from the guest), Zr (5.1 Å from the guest), C (5.7 Å from the guest). An atom of C (1.9 Å from the guest) lies off the sites, 1.53 Å from an atom of C. An atom of C (6.1 Å from the guest) lies off the sites, 1.34 Å from an atom of C."}, "K": {"energy, eV": 1.73, "form": "The guest is on a site of Zr, 0.4 Å from its centre. Empty or shared sites: C (2.7 Å from the guest), Zr (3.7 Å from the guest). An atom of C (2.1 Å from the guest) lies off the sites, 1.31 Å from an atom of C."}, "L": {"energy, eV": 1.85, "form": "The guest is on a site of Zr, 0.6 Å from its centre. Empty or shared sites: C (2.8 Å from the guest), Zr (3.8 Å from the guest). An atom of C (1.9 Å from the guest) lies off the sites, 1.35 Å from an atom of C."}, "M": {"energy, eV": 2.43, "form": "The guest is on a site of Zr, 0.49 Å from its centre. Empty or shared sites: C (2.7 Å from the guest), C (2.7 Å from the guest), C (2.7 Å from the guest), Zr (3.7 Å from the guest). An atom of C (1.9 Å from the guest) lies off the sites, 1.47 Å from an atom of C. An atom of C (2.6 Å from the guest) lies off the sites, 1.37 Å from an atom of C. An atom of C (3.4 Å from the guest) lies off the sites, 1.32 Å from an atom of C."}, "N": {"energy, eV": 3.2, "form": "The guest is on a site of Zr, 0.65 Å from its centre. Empty or shared sites: C (2.7 Å from the guest), C (2.8 Å from the guest), Zr (3.8 Å from the guest), C (4.3 Å from the guest). An atom of C (1.9 Å from the guest) lies off the sites, 1.36 Å from an atom of C. An atom of C (2.2 Å from the guest) lies off the sites, 1.39 Å from an atom of C. An atom of C (2.2 Å from the guest) lies off the sites, 1.39 Å from an atom of C."}, "O": {"energy, eV": 2.67, "form": "The guest is on a site of Zr, 0.56 Å from its centre. Empty or shared sites: C (2.7 Å from the guest), Zr (3.8 Å from the guest), C (4.2 Å from the guest). An atom of C (1.9 Å from the guest) lies off the sites, 1.29 Å from an atom of C. An atom of C (2.3 Å from the guest) lies off the sites, 1.31 Å from an atom of C."}, "P": {"energy, eV": 2.42, "form": "The guest is on a site of Zr, 0.55 Å from its centre. Empty or shared sites: C (2.8 Å from the guest), Zr (3.6 Å from the guest), C (4.1 Å from the guest). An atom of C (2.0 Å from the guest) lies off the sites, 1.48 Å from an atom of C. An atom of C (2.3 Å from the guest) lies off the sites, 1.33 Å from an atom of C."}, "Q": {"energy, eV": 3.85, "form": "The guest lies off the sites, 0.75 Å from the nearest. Empty or shared sites: Zr (0.8 Å from the guest), C (2.9 Å from the guest), Zr (3.7 Å from the guest), C (4.1 Å from the guest). An atom of C (2.0 Å from the guest) lies off the sites, 1.45 Å from an atom of C. An atom of C (2.1 Å from the guest) lies off the sites, 1.41 Å from an atom of C."}, "R": {"energy, eV": 2.56, "form": "The guest is on a site of Zr, 0.59 Å from its centre. Empty or shared sites: Zr (3.3 Å from the guest), C (3.9 Å from the guest). An atom of C (2.0 Å from the guest) lies off the sites, 1.49 Å from an atom of C."}, "S": {"energy, eV": 2.99, "form": "The guest is on a site of Zr, 0.68 Å from its centre. Empty or shared sites: Zr (2.7 Å from the guest), C (3.4 Å from the guest). An atom of C (2.0 Å from the guest) lies off the sites, 1.37 Å from an atom of C."}, "T": {"energy, eV": 2.78, "form": "The guest lies off the sites, 0.7 Å from the nearest. Empty or shared sites: Zr (2.7 Å from the guest), C (3.4 Å from the guest). An atom of C (2.0 Å from the guest) lies off the sites, 1.54 Å from an atom of C."}, "U": {"energy, eV": 2.01, "form": "The guest is on a site of Zr, 0.27 Å from its centre. Empty or shared sites: C (2.6 Å from the guest), Zr (3.2 Å from the guest). An atom of C (3.9 Å from the guest) lies off the sites, 1.35 Å from an atom of C."}, "V": {"energy, eV": 2.21, "form": "The guest is on a site of Zr, 0.52 Å from its centre. Empty or shared sites: C (2.7 Å from the guest), C (2.7 Å from the guest), Zr (3.5 Å from the guest). An atom of C (1.9 Å from the guest) lies off the sites, 1.45 Å from an atom of C. An atom of C (4.4 Å from the guest) lies off the sites, 1.51 Å from an atom of C."}, "W": {"energy, eV": 0.96, "form": "The guest is on a site of Zr, 0.36 Å from its centre. Empty or shared sites: C (2.7 Å from the guest), Zr (3.5 Å from the guest). An atom of C (4.4 Å from the guest) lies off the sites, 1.51 Å from an atom of C."}, "X": {"energy, eV": 0.42, "form": "The guest is on a site of Zr, 0.36 Å from its centre. Empty or shared sites: C (2.7 Å from the guest), Zr (3.5 Å from the guest). An atom of C (4.3 Å from the guest) lies off the sites, 1.35 Å from an atom of C."}, "Y": {"energy, eV": 1.21, "form": "The guest is on a site of Zr, 0.34 Å from its centre. Empty or shared sites: C (2.6 Å from the guest), Zr (3.7 Å from the guest), C (4.3 Å from the guest). An atom of C (3.0 Å from the guest) lies off the sites, 1.33 Å from an atom of C. An atom of C (3.9 Å from the guest) lies off the sites, 1.37 Å from an atom of C."}}, "hops": [{"from": "A", "to": "B", "in which": "an atom of C moves 0.68 Å", "top, eV": 0.81}, {"from": "B", "to": "C", "in which": "an atom of C moves 2.61 Å", "top, eV": 2.58}, {"from": "C", "to": "D", "in which": "an atom of C moves 2.81 Å and an atom of C moves 1.28 Å", "top, eV": 1.65}, {"from": "D", "to": "E", "in which": "an atom of C moves 2.65 Å", "top, eV": 5.27}, {"from": "E", "to": "F", "in which": "an atom of C moves 1.28 Å", "top, eV": 4.96}, {"from": "F", "to": "G", "in which": "an atom of Zr moves 2.86 Å", "top, eV": 5.08}, {"from": "G", "to": "H", "in which": "an atom of C moves 1.98 Å", "top, eV": 3.38}, {"from": "H", "to": "I", "in which": "an atom of C moves 1.19 Å", "top, eV": 2.18}, {"from": "I", "to": "J", "in which": "an atom of C moves 0.68 Å", "top, eV": 2.08}, {"from": "J", "to": "J", "in which": "an atom of C moves 2.48 Å and an atom of C moves 1.03 Å", "top, eV": 2.36}, {"from": "J", "to": "I", "in which": "an atom of C moves 0.68 Å", "top, eV": 2.08}, {"from": "I", "to": "H", "in which": "an atom of C moves 1.19 Å", "top, eV": 2.18}, {"from": "H", "to": "G", "in which": "an atom of C moves 1.98 Å", "top, eV": 3.38}, {"from": "G", "to": "F", "in which": "an atom of Zr moves 2.86 Å", "top, eV": 5.08}, {"from": "F", "to": "E", "in which": "an atom of C moves 1.28 Å", "top, eV": 4.96}, {"from": "E", "to": "D", "in which": "an atom of C moves 2.65 Å", "top, eV": 5.27}, {"from": "D", "to": "K", "in which": "an atom of C moves 1.1 Å", "top, eV": 1.9}, {"from": "K", "to": "L", "in which": "an atom of C moves 1.14 Å", "top, eV": 2.19}, {"from": "L", "to": "M", "in which": "an atom of C moves 2.57 Å, an atom of C moves 2.14 Å and an atom of C moves 1.86 Å", "top, eV": 3.72}, {"from": "M", "to": "N", "in which": "an atom of C moves 2.37 Å, an atom of C moves 2.25 Å, an atom of C moves 2.14 Å and an atom of C moves 2.09 Å", "top, eV": 3.68}, {"from": "N", "to": "O", "in which": "an atom of C moves 0.64 Å and an atom of C moves 0.61 Å", "top, eV": 3.3}, {"from": "O", "to": "P", "in which": "an atom of C moves 1.21 Å", "top, eV": 3.0}, {"from": "P", "to": "Q", "in which": "an atom of C moves 1.44 Å", "top, eV": 3.91}, {"from": "Q", "to": "R", "in which": "an atom of C moves 1.46 Å", "top, eV": 4.27}, {"from": "R", "to": "S", "in which": "an atom of C moves 0.93 Å", "top, eV": 3.24}, {"from": "S", "to": "T", "in which": "an atom of C moves 0.74 Å", "top, eV": 3.12}, {"from": "T", "to": "U", "in which": "the guest moves 2.62 Å", "top, eV": 5.33}, {"from": "U", "to": "V", "in which": "an atom of C moves 1.73 Å", "top, eV": 3.34}, {"from": "V", "to": "W", "in which": "an atom of C moves 1.92 Å", "top, eV": 3.18}, {"from": "W", "to": "X", "in which": "an atom of C moves 0.75 Å and an atom of C moves 0.61 Å", "top, eV": 1.13}, {"from": "X", "to": "Y", "in which": "an atom of C moves 1.91 Å", "top, eV": 2.07}, {"from": "Y", "to": "D", "in which": "an atom of C moves 1.76 Å", "top, eV": 1.94}, {"from": "D", "to": "C", "in which": "an atom of C moves 2.81 Å and an atom of C moves 1.28 Å", "top, eV": 1.65}, {"from": "C", "to": "B", "in which": "an atom of C moves 2.61 Å", "top, eV": 2.58}, {"from": "B", "to": "A", "in which": "an atom of C moves 0.68 Å", "top, eV": 0.81}]}, "notes_on_the_results": {"doubts": ["The search stopped with hops still untried that might give a lower path."]}, "run_times": ["r²SCAN relaxation of the perfect supercell, in our DFT code (128 atoms): 56 s on 16 vCPUs (AMD EPYC).", "r²SCAN single points at the full cutoff, on the fine mesh with a search for lower electronic states, and on the coarse mesh, in our DFT code (128 atoms): 667 s on 16 vCPUs (AMD EPYC).", "single points in PBEsol, RPBE, optB86b-vdW, in our DFT code (128 atoms): 83 s on 8 vCPUs (AMD EPYC).", "relaxations of a reference crystal or molecule in each functional, in our DFT code, 8 runs (1 to 8 atoms): 4 to 14 s each on 8 vCPUs (AMD EPYC).", "a search for forms and paths with the learned potential PET-OMat-S 1.0, which only proposes structures (127 atoms): 4,049 s on 8 vCPUs (AMD EPYC).", "a stretch of the search for the lowest path, which is many r²SCAN relaxations and elastic bands, in our DFT code, 2 runs (127 atoms): 1,256 to 2,720 s each on one H100.", "a search for forms and paths with the learned potential PET-MAD-S 1.6, which only proposes structures (127 atoms): 14,288 s on 8 vCPUs (AMD EPYC).", "r²SCAN single points at the full cutoff, on the fine mesh with a search for lower electronic states, and on the coarse mesh, in our DFT code, 7 runs (127 to 128 atoms): 23 to 36 s each on one H100.", "single points in PBEsol, RPBE, optB86b-vdW, in our DFT code, 3 runs (127 to 128 atoms): 9 to 85 s each on one H100.", "a search for single sites' forms with the learned potential PET-OMat-S 1.0, which only proposes structures, 2 runs (127 to 128 atoms): 105 to 346 s each on 4 vCPUs (AMD EPYC).", "r²SCAN relaxations of one site, in our DFT code, 2 runs (127 to 128 atoms): 235 to 669 s each on 8 vCPUs (AMD EPYC, AMD EPYC 9755)."]}